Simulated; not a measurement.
{"formula": "Fe2CuGa", "space_group": "P4/mmm", "property": "orbital make-up of the electronic states", "method": {"name": "r²SCAN, with Löwdin's projections of the states", "program": "our DFT code", "known_error": "In our tests on 61 crystals, our DFT code and VASP agreed within 0.05 eV on a centre and 1 point on a share nine times in ten, but another choice of orbitals often changes a share by 10 to 60% of itself, and typically moves a centre by 0.1 eV, or by 0.3 for an early metal's d and 0.7 for a metal's p."}, "notes": ["Our DFT code projects the states on free atoms' orbitals, made orthogonal by Löwdin's method, and our own script averages over energy, so counts and shares are approximate.", "A shell's centre is the mean energy of the middle 80% of its filled states, over all its element's atoms, and its marks are the means around their 10% and 90% points. Its count includes its share of the bonds, so a formally empty shell has one too.", "Energies are from the Fermi level, and states are counted down to −12 eV, or −17 for Ga 4s and Ga 4p. A shell may have gaps between its marks, so its centre is a mean and needn't be a level. Weight in a distant band can pull a mark far out, and the centre too.", "Densities of states are of both spins, and are converged to about 5%, except beside narrow peaks and in dips. Those at the Fermi level are averaged over about 0.1 eV, so beside a steep edge they take in its tail.", "The rest of the states lies in shells that aren't named, such as most elements' outer s, or in no orbital, as between the atoms. Most metals' empty p shells aren't projected on, so their neighbours' counts and shares take in part of that weight.", "The remaining notes are on the crystal's structure and ground state.", "r²SCAN puts the magnetic metals Cr, Fe and Co too low in energy beside many of their compounds, so one that has been made can seem unstable, most of all where that element is among its competing phases.", "r²SCAN can give a metal moments that are too large, or that the real one lacks, and can choose the wrong order."], "values": {"filled_shells": {"Fe 3d": {"electrons_per_atom": 6.8, "centre_eV": -2.72, "lower_mark_eV": -4.7, "upper_mark_eV": -0.9}, "Cu 3d": {"electrons_per_atom": 9.7, "centre_eV": -3.57, "lower_mark_eV": -4.7, "upper_mark_eV": -2.2}, "Ga 4s": {"electrons_per_atom": 1.3, "centre_eV": -7.37, "lower_mark_eV": -9.9, "upper_mark_eV": -1.9}, "Ga 4p": {"electrons_per_atom": 2.7, "centre_eV": -4.04, "lower_mark_eV": -7.3, "upper_mark_eV": -0.9}}, "states_at_the_fermi_level_per_eV_per_atom": 0.44, "mean_states_per_eV_per_atom_in_ranges_from_the_fermi_level": {"−1.5 to 0 eV": 0.68, "−0.3 to 0 eV": 0.48, "0 to 0.3 eV": 0.36, "0 to 1.5 eV": 0.58}, "shares_at_the_fermi_level_percent": {"Fe 3d": 66, "Ga 4p": 16, "Cu 3d": 7, "Ga 4s": 2, "the rest": 10}, "states_at_the_fermi_level_per_eV_per_atom_of_its_element": {"Fe 3d": 0.57, "Cu 3d": 0.12, "Ga 4s": 0.03, "Ga 4p": 0.28}}, "structure": {"cell": {"a": 3.551, "c": 3.873}, "sites": [["Fe", "2e", 0, 0.5, 0.5], ["Cu", "1a", 0, 0, 0], ["Ga", "1c", 0.5, 0.5, 0]], "relaxed_in": "r²SCAN", "starting_structure": "a calculated one from the Alexandria database"}, "ground_state": {"method": "r²SCAN", "program": "our DFT code", "energy_above_hull_meV_per_atom": 56, "magnetic_order": "ferromagnetic"}, "notes_on_the_results": {"notes": ["Within 1.5 eV of the Fermi level the density of states, per eV and atom and averaged over about 0.1 eV, is highest (0.95) at the upper end of that range. Within 1.5 eV of the Fermi level it is lowest (0.32) at +0.30 eV."]}, "run_times": {"this_property": ["Our DFT code, r²SCAN single point with density of states (4 atoms, 900 k-points, 6,137-point k-mesh for the density of states, spin-polarised): 95 s on 4 vCPUs (Intel Xeon)."]}}